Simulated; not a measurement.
{"formula": "LaP", "space_group": "Fm-3m", "property": "relaxed structure and ground state", "method": {"name": "revPBE", "program": "dft", "in_general": "The crystal is relaxed with density functional theory in a plane-wave PAW code, using revPBE, a GGA functional, with spin. DFT starts from a learned potential's guess (PET-MAD or PET-OMat) where that lies near the starting structure, and from the starting structure too where the guess goes far. A few collinear magnetic orders are tried wherever a moment survives, and the relaxation keeps the starting symmetry unless such an order lowers it. All this is at 0 K, for perfectly ordered crystals, without zero-point energy, spin–orbit coupling, a Hubbard U or long-range dispersion forces."}, "structure": {"cell": {"a": 6.088}, "sites": [["La", "4a", 0, 0, 0], ["P", "4b", 0.5, 0.5, 0.5]], "relaxed_in": "revPBE", "starting_structure": "a measured one from the Crystallography Open Database", "before_relaxation": {"space_group": "Fm-3m", "cell": {"a": 6.025}, "sites": [["La", "4a", 0, 0, 0], ["P", "4b", 0.5, 0.5, 0.5]]}}, "values": {"volume_Å3_per_atom": 28.2, "density_g_per_cm3": 5.0, "formation_energy_eV_per_atom": -1.59, "band_gap_eV": 0.0, "magnetic_order": "none"}, "measured": ["Measured at an unlisted temperature: a = 6.025 Å (Meng and Ren, Journal of Solid State Chemistry 95, 346, 1991; COD 1538844). The relaxed volume is 3.2% larger."], "notes_on_the_results": {"notes": ["Relaxed LaP: space group Fm-3m, 2 atoms in the primitive cell, 28.20 Å³ per atom, 5.00 g/cm³", "Neighbours: La has 6 P at 3.04 Å [LaP₆ octahedron]. P has 6 La at 3.04 Å.", "Formation energy: −1.590 eV per atom, from double hcp La (space group P6_3/mmc) and black P (space group Cmce; measured enthalpies usually start from red P or else from white P, which lies higher).", "Magnetism: no moments. No lower state came from starting with parallel spins.", "Band gap (revPBE): none, as the valence and conduction bands overlap, by at least 0.05 eV. The density of states at the Fermi level, averaged over about 0.1 eV, is 0.04 per eV per atom."]}, "run_times": {"this_calculation": ["revPBE single point, 4 runs (2 atoms): from 1 s (6×6×6 k-mesh, spin-polarised) to 2 s (1,024 k-points, spin-polarised, light settings) on 4 vCPUs (AMD EPYC), summing to 5 s.", "revPBE relaxation, 2 runs (2 atoms): 5 s (12×12×12 k-mesh, 5 steps) and 6 s (16×16×16 k-mesh, 4 steps) on 4 vCPUs (AMD EPYC).", "revPBE single point with band energies, 3 runs (2 atoms, 9×9×9 k-mesh): from 1 s (bands at 5 k-points) to 2 s (bands at 413 k-points) on 4 vCPUs (AMD EPYC), summing to 5 s.", "Together these used 84 vCPU-seconds."]}}